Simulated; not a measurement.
{"defect": "one of the stack's own Si–Si bonds", "passivant": "2 H", "place": "1.5 Å into the Si₀.₇₅Ge₀.₂₅ from interface 1, strained Si₀.₇₅Ge₀.₂₅(001) under SiO₂", "stack": "SiO₂ on strained Si₀.₇₅Ge₀.₂₅(001)", "series": ["the passivants of one bond (at Si90–Si98, one of the stack's own Si–Si bonds) in a stack of SiO₂ on strained Si₀.₇₅Ge₀.₂₅(001), by the passivant"], "model": "The clean cell has 208 atoms and is 10.9 × 10.9 Å in the plane. It repeats 18 Å of Si₀.₇₅Ge₀.₂₅ and 12 Å of amorphous SiO₂, with no vacuum. In the plane the Si₀.₇₅Ge₀.₂₅ has r²SCAN's lattice constant of Si (a = 5.444 Å). The alloy is ordered, but its atoms that bond to the film's anions are all Si, and so are those that bear H. Its band edges are those of a 16-atom cell of another order, which in r²SCAN lay within 0.06 eV (about 10% of the gap) of the mean of six random 64-atom ones. The film is one small, fully bonded network of about 2.2 g/cm³, which stands in for the glass. The channel's atoms with one, two and three bonds to O number 2, 5 and 2 at interface 1, and 2, 5 and 0 at interface 2. The cell has the bonds of a model of SiO₂ on Si(001). That is one of 48 networks that were annealed by switching bonds under a model of springs, with six H atoms on chosen sorts of site. The learned potential PET-MAD relaxed the lowest, and r²SCAN chose among eight for a low energy, a clean gap, a small field in the channel and a usual density. The cell was aged until 47 anneals and pushes with PET-MAD proposed nothing that r²SCAN put 0.01 eV lower. r²SCAN then relaxed its atoms and its period. A real interface has many local structures, and this is only one. The disorder of so small a cell leaves a built-in field of about 0.5 V/nm in the film, in HSE06, which shifts its levels with depth. The alloy's order has two planes of pure Si and two of half Ge in turn, which a trend with depth will follow. The three planes beside interface 2 have no Ge.", "method": "Plane-wave PAW DFT in our DFT code, with waves that fade out about a cutoff of 510 eV and end at 561, the one k-point (¼, ¼, ¼) and 0.01 eV of Gaussian smearing. The meta-GGA r²SCAN and the screened hybrid HSE06 each relaxed all the atoms, at a fixed lattice. The learned potential PET-MAD, which knows no charge, relaxed 44 starts of the bare defect and 54 with the passivant, and proposed their forms. Rough neutral single points, and then the relaxed states' orbitals, suggested which charges could be stable with the Fermi level between about -1.6 and 2.5 eV on HSE06's scale below. No charge past ±4 was tried, nor past ±2 in a cell that differs from the clean one only by an O atom or an added H. r²SCAN relaxed the likeliest forms, and any that were built by rule, with the charge +2, +1 or 0 when bare and +4, +2, +1 or 0 with the passivant. In each charge that the bare defect or the passivated one held, it also relaxed any new form among the lowest two that another learned potential found from those forms and 32 or more distortions. For the bare and the passivated defect that search had two rounds, whose starts and forms are counted together, repeats included. The second had more and other distortions, and handed up to twice as many forms to r²SCAN. HSE06 relaxed the lowest of them, and further starts. Each charge's lowest state was then solved again with a free spin and a search for lower electronic states. A charge counts only if it stays at the defect, and its periodic images are removed by this study's own solution of Komsa and Pasquarello's model for layered dielectrics. The single points are only of the charges that HSE06 holds. So small a cell can't show a shallow level. A layer's band edges are calculated apart, in the same functional on a k-mesh, and lined up by the potential at its inner atoms. They are the bulk material's, and lack a thin layer's confinement, though a monolayer's are those of the lone sheet. A crystal's have r²SCAN's shift from spin–orbit coupling, which nothing else has, and a glass's lie in the tails of its bands. No energy has vibrations or temperature.", "known_errors": "Against 10 measured activation energies of H₂'s reaction with dangling bonds and of the H's loss, with zero-point terms, HSE06 was 0.35 eV off on average (16% of their size). That missed our marks, but beat predicting no change between like cases. The others' mean misses were: HISS 0.36 eV (17%), r²SCAN 0.39 eV (18%). At the Si and Ge of a channel, its barriers counted from H₂ in the gas were on average 0.33 eV too low (21%), and its energies to free an H atom 0.48 eV too high (18%). Some of the measured barriers count from H₂ dissolved in the oxide, which could move that first error by 0.1 eV (6%) either way. Those are all in Si, SiGe, SiC or SiO₂, and no other material's, passivant's or step's energy was checked. r²SCAN's anharmonic X–H stretches were on average 2.6% from 12 measured ones, some of them on free surfaces. That failed our check, as it did no better between like cases than predicting no change. Against 10 measured levels of dangling bonds at Si and SiC under SiO₂, HSE06 was 0.58 eV off on average (28% of the gap). That failed our check, as it did no better between like cases than predicting no change. On Si its +1/0 levels were on average 0.31 eV too low (28%), and its 0/−1 levels 0.13 eV too high (12%). On SiC those of a C adatom over a second-layer C, which may not be the measured centre, were 2.01 eV too high (62%). Against 46 measured levels of main-group defects in bulk crystals, placed in the middle of such stacks' channels, HSE06 gave a value for 43, and was 0.13 eV off on average (7% of the gap). That missed our marks, but beat predicting no change between like cases. Against 24 measured levels of transition metals placed likewise, HSE06 was 0.18 eV off on average (13% of the gap). That passed our check. Against 9 measured levels in insulators, which are less surely assigned, HSE06 gave a value for 7, and was 0.54 eV off on average (8% of the insulator's calculated gap), mostly too low. That missed our marks, but beat predicting no change between like cases. Against 36 measured valence offsets at insulators, HSE06 was 0.73 eV off on average (36% of their size), mostly too low. That missed our marks, but beat predicting no change between like cases. HSE06's isotropic hyperfine couplings were a median of 22% from 9 measured ones. That missed our marks, but beat predicting no change between like cases. A 4×4 k-mesh moved r²SCAN's formation energies of seven defects by up to 0.03 eV (about 1%) in a stack on Si that is 12 Å wide, and a Si vacancy's by 0.18 eV (about 5%) in one of 11 Å. The search for forms had one round unless the method says two, and it can miss a lower one, above all in a glass. After one round, a harder search put some charge over 0.1 eV lower in r²SCAN in 18 of 70 random defects, by 0.55 eV on average (19% of those formation energies) and up to 1.3. After two, a third round did so in 8 of 50 others, by 0.47 eV on average (23% of those formation energies) and up to 1.0. A state with fewer than two unpaired electrons had our DFT code's light search for lower electronic states, and its standard one lowered none of 180 such states. In 139 defects, VASP's r²SCAN levels on the same structures differed by 0.02 eV on average (0.8% of the first layer's HSE06 gap). In 73 cases drawn at random, a wider search from another seed found a passivated form over 0.1 eV lower in r²SCAN for 21, by up to 3.44 eV (74% of its binding energy). In 69 cases, VASP's r²SCAN binding energy on the same structures differed by 0.03 eV on average (0.5%).", "notes": ["The lone interstitial: In HSE06's charge +1 it brings the new bonds Si55–H209 and Ge61–H209. In HSE06's charge −1 it brings the new bond Si64–H209.", "At a level outside the gap of Si₀.₇₅Ge₀.₂₅, one of the two charges would in time give its carrier to those bands. It stays at the defect here, since this thin cell's gap is wider or its own atoms hold it.", "With the passivant: In HSE06 these atoms have left their sites in the clean stack, by up to 1.7 Å: in charge 0, Si98. The energies and levels of such a charge include that rearrangement.", "With the passivant: In charge 0 it lies 0.4 Å into the Si₀.₇₅Ge₀.₂₅ from interface 1, strained Si₀.₇₅Ge₀.₂₅(001) under SiO₂."], "conventions": "Edges, levels and orbitals count from each functional's own valence edge of Si₀.₇₅Ge₀.₂₅, where that layer comes nearest to the bare defect, though a lone interstitial inside that layer counts from the edge at its own place. A built-in field makes that edge vary with depth, which moves any energy that changes the charge. A binding energy is what it takes to remove the passivant, and a reaction energy is negative where passivation gives energy off. An energy at an edge or at mid-gap has the Fermi level there in Si₀.₇₅Ge₀.₂₅, and each defect in its lowest held charge. Atoms keep their numbers in the clean stack, added ones follow those, and z runs across the layers. Each near atom is at its periodic image nearest the defect, so a bond may cross the cell's edge. An IAO charge is an atom's charge in our DFT code's intrinsic atomic orbitals.", "band_edges_eV": {"HSE06": {"Si₀.₇₅Ge₀.₂₅": {"valence": 0.0, "conduction": 0.91}, "amorphous SiO₂": {"valence": -3.74, "conduction": 3.73}}, "HISS": {"Si₀.₇₅Ge₀.₂₅": {"valence": 0.0, "conduction": 1.17}, "amorphous SiO₂": {"valence": -4.26, "conduction": 4.28}}, "TASK": {"Si₀.₇₅Ge₀.₂₅": {"valence": 0.0, "conduction": 0.84}, "amorphous SiO₂": {"valence": -3.57, "conduction": 4.93}}, "r²SCAN": {"Si₀.₇₅Ge₀.₂₅": {"valence": 0.0, "conduction": 0.57}, "amorphous SiO₂": {"valence": -3.14, "conduction": 3.22}}, "G₀W₀ from HSE06, in the bulk crystal, on HSE06's scale, with no like correction to the defect's levels": {"known_error": "G₀W₀'s edges aren't shown to be better than the hybrids'. It has no vertex terms or vibrations, its gap of Si is 1.41 eV, or 26% over the 1.12 measured at room temperature, and a start from r²SCAN made seven crystals' gaps 6 to 15% narrower.", "Si₀.₇₅Ge₀.₂₅": {"valence": -0.55, "conduction": 0.63}}}, "binding_energy_eV": {"against 2 free H atoms": {"with both in charge +2": {"HSE06": 4.18, "HISS": 4.28, "r²SCAN": 4.22}, "with both in charge 0": {"HSE06": 3.9, "HISS": 3.96, "r²SCAN": 4.07}, "at the valence edge": {"HSE06": 3.9, "HISS": 3.96, "r²SCAN": 4.07}, "at mid-gap": {"HSE06": 3.9, "HISS": 3.96, "r²SCAN": 4.07}, "at the conduction edge": {"HSE06": 3.9, "HISS": 3.96, "r²SCAN": 4.07}}, "against 2 separate atoms of interstitial H, as found at one place 8.3 Å into the Si₀.₇₅Ge₀.₂₅": {"at the valence edge, where HSE06 gives that the charge +1": {"HSE06": 1.58, "r²SCAN": 1.98}, "at mid-gap, where HSE06 gives that the charge −1": {"HSE06": 2.49, "r²SCAN": 2.4}, "at the conduction edge, where HSE06 gives that the charge −1": {"HSE06": 1.57, "r²SCAN": 1.83}}}, "reaction_energy_at_mid-gap_eV": {"exchanging atoms with H₂ molecules": {"HSE06": 0.63, "HISS": 0.56, "r²SCAN": 0.6}}, "effect on the gap of Si₀.₇₅Ge₀.₂₅": {"bare, it is neutral across the gap; with the passivant, it is neutral across the gap": ["HSE06", "HISS", "TASK", "r²SCAN"]}, "lowest_held_charges_as_the_Fermi_level_rises_through_that_gap": {"bare": {"HSE06": ["0"], "HISS": ["0"], "TASK": ["0"], "r²SCAN": ["0"]}, "passivated": {"HSE06": ["0"], "HISS": ["0"], "TASK": ["0"], "r²SCAN": ["0"]}}, "charge_transition_levels_eV": {"bare": {"+2/0": {"HSE06": -0.84, "HISS": -0.78, "TASK": -1.26, "r²SCAN": -1.05}}, "passivated": {"+2/+1": {"r²SCAN": -1.48}, "+1/0": {"HSE06": -0.29, "HISS": -0.11, "TASK": -0.52, "r²SCAN": -0.46}}}, "agreement_of_the_functionals": {"spread_of_the_binding_energy_at_mid-gap": "0.17 eV, or 4% of HSE06's binding energy", "all_give_the_reaction_with_the_elements_one_sign": true}, "bare_at_mid-gap_in_HSE06": [{"charge": "0", "net_spin_moment_mu_B": 0, "atoms": [{"atom": "Si90", "bonds_angstrom": {"O108": 1.689, "Si98": 2.312, "Si82": 2.382, "Si81": 2.382}, "bond_angles_degrees": [85.7, 102.8, 108.2, 114.0, 119.4, 125.8], "iao_charge": 0.47, "iao_charge_in_the_clean_stack": 0.47}, {"atom": "Si98", "bonds_angstrom": {"O203": 1.627, "O208": 1.648, "Ge95": 2.299, "Si90": 2.312}, "bond_angles_degrees": [103.3, 105.2, 109.0, 111.6, 111.7, 116.0], "iao_charge": 1.08, "iao_charge_in_the_clean_stack": 1.08}], "distances_across_the_defect_angstrom": {"Si90–Si98": 2.31}, "largest_move_of_a_host_atom_angstrom": {"within 5 Å": 0.0, "beyond": 0.01}, "included_correction_for_periodic_images_eV": 0.0}], "passivated_in_HSE06": [{"charge": "+2", "net_spin_moment_mu_B": 0, "atoms": [{"atom": "H209", "bonds_angstrom": {"Si98": 1.512, "Si90": 1.831}, "bond_angles_degrees": [142.1], "iao_charge": -0.19}, {"atom": "H210", "bonds_angstrom": {"O208": 0.973}, "iao_charge": 0.46}, {"atom": "Si90", "bonds_angstrom": {"O108": 1.706, "H209": 1.831, "O107": 1.896, "Si81": 2.371, "Si82": 2.375}, "iao_charge": 0.84, "iao_charge_in_the_clean_stack": 0.47}, {"atom": "Si98", "bonds_angstrom": {"H209": 1.512, "O203": 1.593, "O208": 1.761, "Ge95": 2.286}, "bond_angles_degrees": [101.7, 104.1, 106.4, 113.3, 115.5, 115.8], "iao_charge": 1.21, "iao_charge_in_the_clean_stack": 1.08}], "distances_across_the_defect_angstrom": {"Si90–Si98": 3.16}, "new_bonds_angstrom": {"Si90–O107": 1.9, "Si90–H209": 1.83, "Si98–H209": 1.51, "O208–H210": 0.97}, "broken_bonds_angstrom": {"Si90–Si98": 3.16}, "largest_move_of_a_host_atom_angstrom": {"within 5 Å": 0.74, "beyond": 0.15}, "included_correction_for_periodic_images_eV": 0.25}, {"charge": "+1", "net_spin_moment_mu_B": 1, "atoms": [{"atom": "H209", "bonds_angstrom": {"Si98": 1.599, "Si90": 1.629}, "bond_angles_degrees": [136.9], "iao_charge": -0.19}, {"atom": "H210", "bonds_angstrom": {"Si125": 1.46}, "iao_charge": -0.21}, {"atom": "Si90", "bonds_angstrom": {"H209": 1.629, "O108": 1.679, "Si81": 2.368, "Si82": 2.37}, "bond_angles_degrees": [88.0, 88.5, 100.1, 108.8, 115.7, 135.3], "iao_charge": 0.79, "iao_charge_in_the_clean_stack": 0.47}, {"atom": "Si98", "bonds_angstrom": {"O203": 1.596, "H209": 1.599, "O208": 1.607, "Ge95": 2.307}, "bond_angles_degrees": [90.1, 106.8, 109.1, 114.4, 114.5, 118.4], "iao_charge": 1.33, "iao_charge_in_the_clean_stack": 1.08}, {"atom": "Ge103", "bonds_angstrom": {"Si96": 2.34, "Ge95": 2.41, "Si105": 2.419}, "bond_angles_degrees": [101.5, 111.3, 121.8], "iao_charge": -0.13, "iao_charge_in_the_clean_stack": -0.24}, {"atom": "Si125", "bonds_angstrom": {"H210": 1.46, "O201": 1.617, "O191": 1.63, "O152": 1.644}, "bond_angles_degrees": [105.7, 107.2, 109.4, 109.6, 109.7, 115.0], "iao_charge": 1.59, "iao_charge_in_the_clean_stack": 1.51}], "distances_across_the_defect_angstrom": {"Si90–Si98": 3.0}, "new_bonds_angstrom": {"Si90–H209": 1.63, "Si98–H209": 1.6, "Si125–H210": 1.46}, "broken_bonds_angstrom": {"Si90–Si98": 3.0, "Ge103–Si125": 3.32}, "largest_move_of_a_host_atom_angstrom": {"within 5 Å": 0.94, "beyond": 0.41}, "hirshfeld_spins": {"Ge103": 0.5}, "hyperfine_couplings_MHz": [{"atom": "Ge103", "isotope": "Ge-73", "isotropic": -120.1, "principal_values": [-176.0, -92.8, -91.7]}, {"atom": "Si87", "isotope": "Si-29", "isotropic": -33.2, "principal_values": [-41.5, -29.8, -28.3]}, {"atom": "H210", "isotope": "H-1", "isotropic": 32.3, "principal_values": [27.7, 29.9, 39.2]}, {"atom": "Si105", "isotope": "Si-29", "isotropic": 16.7, "principal_values": [7.8, 20.5, 21.7]}], "included_correction_for_periodic_images_eV": 0.05}, {"charge": "0", "net_spin_moment_mu_B": 0, "atoms": [{"atom": "H209", "bonds_angstrom": {"Si90": 1.481}, "iao_charge": -0.12}, {"atom": "H210", "bonds_angstrom": {"Si98": 1.473}, "iao_charge": -0.16}, {"atom": "Si90", "bonds_angstrom": {"H209": 1.481, "O108": 1.66, "Si81": 2.345, "Si82": 2.347}, "bond_angles_degrees": [99.8, 103.8, 106.9, 108.3, 113.5, 122.2], "iao_charge": 0.67, "iao_charge_in_the_clean_stack": 0.47}, {"atom": "Si98", "bonds_angstrom": {"H210": 1.473, "O208": 1.642, "O203": 1.657, "Ge103": 2.37}, "bond_angles_degrees": [96.6, 106.6, 107.6, 113.2, 113.4, 119.2], "iao_charge": 1.18, "iao_charge_in_the_clean_stack": 1.08}, {"atom": "Ge95", "bonds_angstrom": {"Si96": 2.451, "Si84": 2.464, "Ge103": 2.467, "Si85": 2.479}, "bond_angles_degrees": [92.0, 101.7, 107.4, 108.6, 113.6, 131.4], "iao_charge": -0.05, "iao_charge_in_the_clean_stack": -0.18}, {"atom": "Si96", "bonds_angstrom": {"Si87": 2.331, "Si88": 2.338, "Si104": 2.374, "Ge95": 2.451}, "bond_angles_degrees": [96.1, 102.0, 102.1, 106.6, 117.1, 133.8], "iao_charge": -0.11, "iao_charge_in_the_clean_stack": -0.08}, {"atom": "Ge103", "bonds_angstrom": {"Si105": 2.35, "Si98": 2.37, "Si125": 2.389, "Ge95": 2.467}, "bond_angles_degrees": [96.0, 98.3, 103.2, 116.6, 117.8, 118.1], "iao_charge": -0.35, "iao_charge_in_the_clean_stack": -0.24}], "distances_across_the_defect_angstrom": {"Si90–Si98": 3.97}, "new_bonds_angstrom": {"Si90–H209": 1.48, "Ge95–Si96": 2.45, "Si98–Ge103": 2.37, "Si98–H210": 1.47}, "broken_bonds_angstrom": {"Si90–Si98": 3.97, "Ge95–Si98": 3.66, "Si96–Ge103": 3.54}, "largest_move_of_a_host_atom_angstrom": {"within 5 Å": 1.72, "beyond": 0.49}, "included_correction_for_periodic_images_eV": 0.0, "near_atoms_angstrom": {"O208": [-0.81, 1.23, 0.1], "Si98": [0.5, 0.95, 1.06], "O203": [1.26, -0.48, 0.72], "H209": [0.29, -0.42, -1.62], "O108": [-1.48, -1.81, -0.42], "Si90": [-0.79, -1.4, -1.88], "H210": [0.0, 0.87, 2.44], "Si99": [-2.02, 2.19, -0.46], "Si123": [2.5, -1.12, 1.55], "Ge103": [2.34, 2.36, 0.57], "Ge95": [2.52, 1.88, -1.85], "Si97": [-3.0, -2.36, -0.14], "O188": [1.94, -1.43, 3.02], "Si81": [-2.24, -0.27, -3.32], "O157": [-0.65, -1.4, 3.71], "Si84": [0.54, 2.57, -3.14], "O200": [0.36, 3.61, 2.35], "Si82": [0.39, -2.96, -3.18], "Si85": [3.23, -0.16, -3.06], "Si105": [1.29, 4.36, 1.21], "Si125": [4.07, 1.5, 1.96], "O166": [-2.26, 0.6, 4.26], "O198": [1.65, 2.31, 4.4], "Si117": [0.59, 3.43, 3.95], "O183": [-0.87, 3.0, 4.46], "Si126": [-1.54, 1.72, 5.18], "Si96": [4.23, 3.61, -2.15], "Si88": [-4.97, 2.44, -3.27], "Si87": [3.08, 5.23, -3.37], "Si104": [5.32, 5.12, -0.68]}}], "hydrogen's_vibrations_in_r²SCAN": {"charge": "0", "stretches_with_only_that_bond's_atoms_moving_per_cm": [{"bond": "Si98–H210", "length_angstrom": 1.475, "with_H": {"harmonic": 2258, "anharmonic_fundamental": 2194}, "with_D": {"harmonic": 1625, "anharmonic_fundamental": 1591}}], "harmonic_modes_of_its_H_with_all_other_atoms_held_per_cm": [638, 769, 830, 842, 2183, 2223], "their_zero_point_energy_eV": {"H": 0.464, "D": 0.328}}, "higher_forms_with_the_passivant": {"charge +2": {"HSE06": [{"eV_higher": 0.05, "net_spin_moment_mu_B": 0, "new_bonds_angstrom": {"O108–H210": 0.97, "O208–H209": 0.98}}], "r²SCAN": [{"eV_higher": 0.13, "net_spin_moment_mu_B": 0, "new_bonds_angstrom": {"O108–H210": 0.97, "O208–H209": 0.99}}, {"eV_higher": 0.39, "net_spin_moment_mu_B": 0, "new_bonds_angstrom": {"O107–H209": 0.99, "O171–H210": 0.99}}, {"eV_higher": 0.55, "net_spin_moment_mu_B": 0, "new_bonds_angstrom": {"O203–H209": 0.99, "O208–H210": 0.99}}]}, "charge +1": {"r²SCAN": [{"eV_higher": 0.88, "net_spin_moment_mu_B": 1, "new_bonds_angstrom": {"Si90–H209": 1.54, "Si98–H210": 1.76, "Ge103–H210": 1.66}, "broken_bonds_angstrom": {"Si90–Si98": 3.25, "Ge95–Ge103": 3.37}}, {"eV_higher": 1.0, "net_spin_moment_mu_B": 1, "new_bonds_angstrom": {"O107–H210": 0.99, "O108–H209": 0.97}, "broken_bonds_angstrom": {"Si90–O108": 3.07}}]}, "charge 0": {"HSE06": [{"eV_higher": 0.04, "net_spin_moment_mu_B": 0, "new_bonds_angstrom": {"Si90–H209": 1.48, "Si98–H210": 1.47}, "broken_bonds_angstrom": {"Si90–Si98": 3.35}}], "r²SCAN": [{"eV_higher": 0.23, "net_spin_moment_mu_B": 0, "new_bonds_angstrom": {"Si90–H210": 1.49, "Si98–H209": 1.47}, "broken_bonds_angstrom": {"Si90–Si98": 3.03}}, {"eV_higher": 0.49, "net_spin_moment_mu_B": 0, "new_bonds_angstrom": {"Si90–H209": 1.58, "Si98–H209": 1.64, "Si125–H210": 1.46}, "broken_bonds_angstrom": {"Si90–Si98": 3.0, "Ge103–Si125": 3.02}}, {"eV_higher": 1.31, "net_spin_moment_mu_B": 0, "new_bonds_angstrom": {"Ge95–Si96": 2.39, "Si98–H209": 1.45, "Ge103–H210": 1.54}, "broken_bonds_angstrom": {"Ge95–Si98": 3.39, "Si96–Ge103": 3.46}}, {"eV_higher": 1.38, "net_spin_moment_mu_B": 0, "new_bonds_angstrom": {"Si90–H209": 1.55, "Si98–H209": 1.79, "Ge103–H210": 1.61}, "broken_bonds_angstrom": {"Si90–Si98": 3.19, "Ge95–Ge103": 3.34}}]}}, "charges_tried_and_not_held_with_the_passivant": {"r²SCAN": {"+4": "a hole lay in the stack's own filled states, wholly or in part"}}, "run_times": ["r²SCAN relaxation in our DFT code, 34 runs (208 to 209 atoms): 37 to 507 s each on 16 vCPUs (AMD EPYC, AMD EPYC 9755, AMD EPYC 9R45, Intel Xeon, Intel Xeon 6975P-C, Intel Xeon Platinum 8488C).", "search of the defect's forms with the learned potential PET-MAD, 6 runs (208 to 210 atoms): 221 to 478 s each on 16 vCPUs (AMD EPYC, Intel Xeon).", "r²SCAN single point with a search for lower states in our DFT code, 6 runs (208 to 209 atoms): 89 to 239 s each on 16 vCPUs (AMD EPYC, AMD EPYC 9R45, Intel Xeon, Intel Xeon 6975P-C).", "r²SCAN rough single points on the proposed forms in our DFT code, 15 runs (208 to 210 atoms): 34 to 177 s each on 16 vCPUs (AMD EPYC, AMD EPYC 9755, Intel Xeon, Intel Xeon 6975P-C).", "relaxations with a learned potential, and not DFT, 14 runs (208 to 210 atoms): 6 to 20 s each on one shared H100.", "r²SCAN relaxation in our DFT code, 38 runs (208 to 210 atoms): 10 to 28 s each on one H100.", "HSE06 relaxation in our DFT code, 8 runs (208 to 209 atoms): 219 to 1,357 s each on 16 vCPUs (AMD EPYC, AMD EPYC 9755, AMD EPYC 9R45, Intel Xeon, Intel Xeon 6975P-C).", "HSE06 single point with a search for lower states in our DFT code, 5 runs (208 to 210 atoms): 30 to 39 s each on one H100.", "HSE06 relaxation in our DFT code, 3 runs (208 atoms): 13 to 29 s each on one H200.", "HSE06 single point with a search for lower states in our DFT code (208 atoms): 27 s on one H200.", "HISS single point with a search for lower states in our DFT code, 2 runs (208 atoms): 42 to 58 s each on one H200.", "HISS single point with a search for lower states in our DFT code, 4 runs (208 to 210 atoms): 44 to 67 s each on one H100.", "TASK single point with a search for lower states in our DFT code, 2 runs (208 atoms): 91 to 361 s each on 16 vCPUs (AMD EPYC, Intel Xeon).", "TASK single point with a search for lower states in our DFT code, 4 runs (208 to 210 atoms): 11 to 24 s each on one H100.", "r²SCAN single point with a search for lower states in our DFT code, 7 runs (210 atoms): 11 to 35 s each on one H100.", "HSE06 relaxation in our DFT code, 5 runs (210 atoms): 14 to 23 s each on one H100.", "r²SCAN displacements of hydrogen in our DFT code (210 atoms): 694 s on 16 vCPUs (AMD EPYC 9755).", "HSE06 single point with a search for lower states in our DFT code, 3 runs (209 atoms): 539 to 1,024 s each on 32 vCPUs (AMD EPYC 9755, Intel Xeon)."]}